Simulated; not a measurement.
{"fragment": "Ru(CH2CHCHCH2)(PhEt)", "formula": "RuC12H16", "covered_by": "CO*, 12 in the cell, or 7.5 a nm²", "abbreviations": {"PhEt": "ethylbenzene, C8H10"}, "face": "Ru(0001)", "about": "Part of a network of reactions for the thermal atomic layer deposition of Ru on itself. The slab was cut from the crystal at rev-vdW-DF2's lattice (a = 2.711, c = 4.276 Å), and is 6.4 Å thick, with its lowest 50% of atoms held. In rev-vdW-DF2's tests of this slab with Cl, CO and an adatom, a finer k-mesh than the energies' moved an energy of adsorption by up to 0.01 eV (0.5%), a wider cell (where the site was the same) by 0.01 eV (0.6%), and more held layers by 0.07 eV (3.3%), where the percentages are of those energies' mean size.", "method": "Plane-wave PAW DFT in our DFT code. rev-vdW-DF2 made the structures and vibrations, from starts that learned potentials proposed, and r²SCAN+rVV10, optB88-vdW and RPBE are single points on those structures. optB88-vdW is close kin to rev-vdW-DF2, so their agreement shows little. RPBE has no dispersion, so it binds large fragments too weakly, to the slab and to each other. A star marks what is adsorbed. Energies are electronic, with no zero-point energy unless they say so. PET-MAD ran with D3 dispersion. The slab is Ru100, with its lowest 50 atoms held, in a cell of 1.59 nm² by 30 Å, with a dipole correction. Its k-mesh is 2×2 shifted for structures and 3×3 shifted for energies, which are extrapolated from a Gaussian smearing of 0.2 eV. Each energy had a search for lower electronic states. rev-vdW-DF2's also tested for a magnet, and the other methods have spin only where it found one. In a bond or a structure the slab's atoms are marked (s) and the layer's (l), and z is from the slab's highest atom under the layer alone. Atoms count as bonded within 1.22 times the sum of their covalent radii plus 0.1 Å, and hollows of different stacking aren't told apart. Wavenumbers are with the slab held still, so by the reduced mass the stretch of a bond to one of its atoms is too low, by up to about half where that atom is much the lighter. The layer is held still too, so the stretch of a heavy atom's bond to one of its light atoms can be several times too low. The layer's copies are spectators, and whatever the equation names is added to them. Every structure has that same count, which stay whole on the slab but are arranged anew, and its energy is taken against the layer alone, as its own search arranged it, which needn't be the lowest way. What is added can squeeze the spectators into the rest of a small cell, which can cost more than on a wide face at this coverage. Only a metal atom that is added, bare or in a complex, may bond to spectators, and not if one of its ligands is their like. Any other bond to one counts as another species, and so as another step. Whether such a layer would form, or last at a process's temperature, isn't tested here.", "the_layer_alone_in_rev-vdW-DF2": {"copies_by_their_bonds": {"C to 1 Ru": 9, "C to 3 Ru": 3}}, "known_errors": ["Against 9 binding energies of H, O and small molecules on Ru, Rh and Ir, derived from measurements, the mean absolute error was 0.33 eV (29% of the mean size) in rev-vdW-DF2, 0.49 (43%) in r²SCAN+rVV10, 0.33 (29%) in optB88-vdW and 0.29 (25%) in RPBE. In rev-vdW-DF2, all of them were too strong. RPBE's error is mostly that of NH₃ and two alkanes, which it binds too weakly or not at all. In rev-vdW-DF2, 7 differences between them of over 0.2 eV (0.61 on average) were 25% off, and 100% had the right sign. So rev-vdW-DF2 missed our pass mark (0.2 eV and 25%, with differences under 50% off and 85% right in sign). Trends between faces are barely tested. No measured case had a halogen, a precursor or a large ligand, or was on Mo or a compound.", "In all 26 whole reactions that were checked against tabulated enthalpies (of metal halides, carbonyls and RuO₄), all four methods put the way from the gaseous precursor to the film too far uphill, by a mean 1.6 to 1.9 eV a molecule (47% to 57% of the mean size). Their spread doesn't show this error, and how it's shared among the steps is unknown.", "That check is of clean faces. Among spectators only two values were checked, water's binding among O on Ru and CO's barrier to burning among O on Rh (with 0.44 of a layer, against the measured 0.5), and the mean absolute error was 0.18 eV (20% of the mean size) in rev-vdW-DF2, 0.33 (37%) in r²SCAN+rVV10, 0.18 (21%) in optB88-vdW and 0.27 (30%) in RPBE. These are too few for a pass.", "A lower arrangement may exist. A fragment that is no step's reactant has seldom had such a start.", "Of 161 random states and tops on covered faces, a search twice as long from another seed found one lower by over 0.1 eV for 29 (18%), by 1.12 eV at most, and only a higher one for 25. It found one for 1 of the 2 that had none.", "In 14 random cases with no spin in the narrower cells, VASP's r²SCAN+rVV10 gave the saddles' heights over their two ends within 0.008 eV of this program's on average (1.0% of their mean size), and 0.04 eV at worst."], "search": "The learned potential PET-MAD relaxed 56 starts, and then 32 changes to the lowest. The starts brought the free molecule down onto the layer or into a hole in it, or took its poses from the clean face, so a lower form may lie behind a barrier. One more had DFT's state on the clean face, held while the spectators settled. Some were set aside, as it broke up (1 start). Another learned potential relaxed the lowest again. DFT relaxed 6 of the proposed structures.", "reaction": "Ru(CH2CHCHCH2)(PhEt)(g) → Ru(CH2CHCHCH2)(PhEt)*", "its_energy_eV": {"covered": {"rev-vdW-DF2": -2.17, "r²SCAN+rVV10": -2.68, "optB88-vdW": -1.91, "RPBE": 3.06, "range": "5.74 eV, 234% of their mean size (0.77 eV without RPBE)", "signs": "differ, but only by RPBE's"}, "clean": {"rev-vdW-DF2": -3.52, "r²SCAN+rVV10": -4.01, "optB88-vdW": -3.41, "RPBE": -0.74}}, "rise_from_the_clean_face_eV": {"rev-vdW-DF2": 1.36, "r²SCAN+rVV10": 1.34, "optB88-vdW": 1.51, "RPBE": 3.8, "range": "2.46 eV, 123% of their mean size (0.17 eV without RPBE)", "signs": "agree"}, "entrance": "PET-MAD pressed the molecule through the layer onto the slab and lifted it off in several ways, and DFT relaxed only the highest point of the lowest one or two, with the height of its centre held and springs that keep its bonds from stretching far, which can raise it. A point whose layer then moved by over 0.8 Å is passed over, so the easiest way in may be lower. It lay 2.5 Å from the slab, and at -0.71 eV against the free molecule in rev-vdW-DF2. So no clear barrier over the gas was seen, but the potential may hide one further in. In rev-vdW-DF2 it takes 1.1 eV/Å to hold it there, so it's on a steep slope, and the top lies elsewhere. The layer moved by up to 0.8 Å in that relaxation, so a point further in may lie higher.", "in_rev-vdW-DF2": {"bonded": "Ru to 3 Ru; C to 1 Ru (×4); C to 2 Ru", "bonded_on_the_clean_face": "Ru to 3 Ru; C to 1 Ru (×6)", "bonds_to_the_slab_Å": {"Ru1–Ru(s)": [2.53, 2.87, 2.91], "C19–Ru(s)": [2.21], "C22–Ru(s)": [2.2], "C24–Ru(s)": [2.35, 2.5], "C26–Ru(s)": [2.16], "C28–Ru(s)": [2.28]}, "own_bonds_Å": {"Ru1–C2": 2.22, "Ru1–C5": 2.24, "C2–C5": 1.41, "Ru1–C7": 2.19, "C5–C7": 1.42, "Ru1–C9": 2.14, "C7–C9": 1.42, "C12–C16": 1.51, "C16–C19": 1.52, "Ru1–C20": 2.14, "C19–C20": 1.48, "C20–C22": 1.47, "C22–C24": 1.46, "C24–C26": 1.44, "C19–C28": 1.45, "C26–C28": 1.46}, "bader_charge_e": 0.25, "bader_charges_e": {"Ru1": 0.49, "C2": -0.14, "C5": -0.07, "C7": -0.07, "C9": -0.14, "C12": 0.02, "C16": 0.05, "C19": -0.1, "C20": -0.07, "C22": -0.15, "C24": -0.15, "C26": -0.1, "C28": -0.14}, "work_function_eV": {"the_layer_alone": 6.45, "with_it": 5.44}, "wavenumbers_cm-1": "68 88 112 117 125 149 165 182 197 215 222 266 272 288 312 323 348 362 368 417 421 450 479 500 524 584 604 622 701 714 727 748 815 823 848 881 899 919 927 933 947 954 975 980 985 1002 1026 1052 1055 1061 1097 1126 1149 1181 1195 1223 1240 1274 1304 1316 1334 1357 1365 1369 1377 1380 1398 1433 1435 1463 1472 2631 2712 2907 2931 2986 3002 3047 3049 3064 3067 3069 3086 3121 3130 3138 3157", "to_the_nearest_spectators_Å": ["H10–O(l) 2.01", "H11–O(l) 2.19", "H29–O(l) 2.25"], "structure_Å": "Ru1 0.00 0.00 2.18; C2 -0.83 -1.67 3.38; H3 -1.84 -2.06 3.23; H4 -0.04 -2.41 3.28; C5 -0.67 -0.57 4.25; H6 -1.55 -0.10 4.70; C7 0.56 0.14 4.30; H8 0.58 1.10 4.81; C9 1.66 -0.27 3.50; H10 1.93 -1.33 3.44; H11 2.50 0.42 3.41; C12 0.33 5.20 2.99; H13 1.29 5.55 3.39; H14 0.14 5.81 2.07; H15 -0.47 5.49 3.69; C16 0.35 3.72 2.72; H17 0.59 3.18 3.66; H18 1.24 3.45 2.08; C19 -0.92 3.10 2.13; C20 -1.18 1.73 2.62; H21 -1.13 1.75 3.72; C22 -2.41 1.09 2.14; H23 -2.68 0.17 2.66; C24 -3.58 1.93 1.88; H25 -4.54 1.49 2.19; C26 -3.45 3.36 2.00; H27 -4.20 3.88 2.58; C28 -2.10 3.92 1.99; H29 -2.03 4.96 2.31; Ru(s) 1.46 -1.26 0.01; Ru(s) 0.12 1.06 -0.11; Ru(s) -1.23 -1.28 -0.07; Ru(s) -1.19 3.41 -0.04; Ru(s) -2.59 1.02 -0.05; Ru(s) -3.93 3.40 -0.10; O(l) 1.72 -3.08 2.49; O(l) 4.05 1.72 2.55; O(l) -2.43 7.15 2.65"}, "doubts": ["Some of these results are doubtful; see the notes after them."], "notes_on_the_results": {"doubts": ["Ru(CH2CHCHCH2)(PhEt)* has a ring that lies on the surface, and holds its Ru by only one carbon, so it's well on the way to splitting.", "In rev-vdW-DF2 1 of 6 starts of Ru(CH2CHCHCH2)(PhEt)* didn't stay as they were. The lowest of those became Ru(CH2CHCHCH2)* + PhEt*, 0.72 eV below the given state, which may be short-lived.", "Ru(CH2CHCHCH2)(PhEt)* on the clean face is 0.16 eV higher in rev-vdW-DF2 in the lowest pose found with no bond past the usual limit."]}, "run_times": ["a search for a fragment's layers with the learned potential PET-MAD (162 atoms): 6,387 s on 16 vCPUs (Intel Xeon).", "anneals by molecular dynamics, and relaxations with a learned potential, and not DFT (124 atoms): 108 s on one shared H100.", "relaxations with a learned potential, and not DFT, 2 runs (124 to 153 atoms): 2 s each on one shared H100.", "rev-vdW-DF2 relaxation of a slab in our DFT code, 10 runs (124 to 153 atoms): 232 to 1,539 s each on 16 vCPUs (AMD EPYC, Intel Xeon).", "rev-vdW-DF2 single point on a slab in our DFT code, with a search for lower electronic states, 2 runs (124 atoms): 280 to 3,045 s each on 16 vCPUs (Intel Xeon).", "a search for a fragment's poses with the learned potential PET-MAD (129 atoms): 1,349 s on 16 vCPUs (AMD EPYC).", "a search for a fragment's poses among spectators with the learned potential PET-MAD (153 atoms): 3,150 s on 16 vCPUs (Intel Xeon).", "a search for spectators' places around a held fragment with the learned potential PET-MAD (153 atoms): 190 s on 16 vCPUs (Intel Xeon).", "a run of our DFT code that needed more memory, 3 runs (124 to 153 atoms): 414 to 855 s each on 16 vCPUs (AMD EPYC, Intel Xeon).", "rev-vdW-DF2 single point on a slab in our DFT code, with a search for lower electronic states, 3 runs (124 to 153 atoms): 513 to 787 s each on 32 vCPUs (AMD EPYC, Intel Xeon).", "r²SCAN+rVV10 single point on a slab in our DFT code, with a search for lower electronic states, 3 runs (124 to 153 atoms): 465 to 1,676 s each on 16 vCPUs (AMD EPYC, Intel Xeon).", "optB88-vdW single point on a slab in our DFT code, with a search for lower electronic states, 3 runs (124 to 153 atoms): 233 to 284 s each on 16 vCPUs (AMD EPYC, Intel Xeon).", "RPBE single point on a slab in our DFT code, with a search for lower electronic states, 3 runs (124 to 153 atoms): 110 to 165 s each on 16 vCPUs (AMD EPYC).", "rev-vdW-DF2 force constants of an adsorbate by finite differences in our DFT code, 5 runs (153 atoms): 1,793 to 7,317 s each on 16 vCPUs (AMD EPYC, Intel Xeon).", "rev-vdW-DF2 relaxation with a molecule's height held in our DFT code, with the learned potential PET-MAD choosing the steps, 2 runs (153 atoms): 875 to 2,047 s each on 16 vCPUs (AMD EPYC)."]}